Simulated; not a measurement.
{"property": "capture of carriers at a defect's level", "host": "α-quartz SiO₂", "formula": "SiO2", "space_group": "P3_221", "defect": "As on a site of Si next to Sn on a site of Si", "symbol": "As_Si–Sn_Si", "level": "(0/-1)", "series": ["Capture at the levels of As_Si–Sn_Si in α-quartz SiO₂", "Capture at the (0/-1) level of As_Si in α-quartz SiO₂, alone and with a neighbouring defect", "Capture at the (0/-1) level of Sn_Si in α-quartz SiO₂, alone and with a neighbouring defect"], "method": "Every value is calculated by DFT, and not measured, in our plane-wave PAW DFT code. Each is under its method's name: the screened hybrid HSE06; DD-r²SCAN, which is r²SCAN with a share of 1/ε∞ = 0.417 of unscreened exact exchange; the middle-range hybrid HISS; or plain r²SCAN, whose gap is too narrow. The cell has 144 sites, on r²SCAN's lattice, with one mean-value k-point and smooth cutoffs centred on 510 eV (HSE06 and HISS) and 540 eV (DD-r²SCAN and r²SCAN). Each charge's start came from a search of many sites, shapes and spins in r²SCAN and HSE06, on an earlier build. HSE06 relaxed those starts. To find two states that a downhill path joins, one charge's structure is then given the other charge and relaxed. Each method relaxed both states at those spins, and followed each along the line through the minima, with closed shells kept unpolarised. Lower electronic states were searched for at both minima's structures, and not at the other points. The points take a looser SCF tolerance than the default, which moved a test's energy by under 0.2 meV. Where the carrier leaves its orbital on the defect, the difference of the two curves is extended as a straight line. Levels have Kumagai and Oba's correction (Phys. Rev. B 89, 195205), and count from that method's own band edges. The ions beyond the cell are added, as a second vibration that a point charge displaces, to the relaxation energies, Huang–Rhys factors, light, barriers and cross-sections. Cross-sections follow Alkauskas, Yan and Van de Walle (Phys. Rev. B 90, 075202), on each method's anharmonic curves. All take HSE06's electron–phonon coupling with the bands within 26 meV of the edge, uncorrected for the cell's charge, and a point charge's Sommerfeld factor at HSE06's harmonic mean mass. That analysis is by our own code. There is no spin–orbit coupling, dispersion term, vibrational entropy or narrowing of the gap by vibrations.", "lab_check": {"result": "This kind missed most of the marks that were set before it was compared with measurements. Only its levels passed. The figures are HSE06's, mostly for Si, Ge and GaN, and no gate oxide or silicon nitride was checked.", "levels": "Passed in HSE06 and DD-r²SCAN, and missed in the other two. 55 of 57 were found, and missed by 0.13 eV on average (10% of the gap), and by up to 0.67. DD-r²SCAN's missed by 0.13, HISS's by 0.18 and r²SCAN's by 0.28. Differences within a host missed by 0.14 eV, which is 90% of their mean size, though those over 0.2 eV had the right sign in 93% of pairs. The only three in oxides (Ga₂O₃ and ZnO) were all about 0.4 eV too shallow (34 to 71% of their depth). HSE06's gaps of GaN and AlN are 8% too narrow, and the other hybrids' 5 to 16% too wide. Oxides' gaps may be further off.", "relaxation_energies": "Missed. 20 were too large by 0.17 eV on average (53% of the measured mean), as an offset and not a factor, and the other hybrids' were larger still. In GaN about 0.07 eV of that comes from how the measured ones are defined. Changes within a host were good to 28%, and those over 0.1 eV had the right sign in 96% of pairs. Ten phonon energies were 37% too low, largely as they leave out the ions beyond the cell.", "light": "Missed. All 16 energies were too low, by 0.45 eV on average (17%; DD-r²SCAN's missed by 12% and HISS's by 11%) and by up to 1.3 in ZnO, though changes over 0.2 eV within a host all had the right sign. Ten widths in GaN were within 11% on average, but their order was unreliable.", "cross_sections": "Missed badly. 30 of 44 got a value. The 16 that release under three times their relaxation energy were off by a median factor of 10, and by up to 10⁵. The other 14 were off by a median factor of about 6,000, and by up to 10¹⁰ or more, nearly all too low, as were all 7 at attractive centres.", "barriers": "Missed. The cross-sections' own had a value for only 11, which missed by 0.02 eV on average, or as much as their size. Of the 16 classical barriers on the curves, 8 were under 0.1 eV, and the rest were 0.12 to 2.3 eV. So a high barrier or a small cross-section here doesn't show that the real capture is slow."}, "known_error": "A random sample, of 69 levels of 25 defects, was repeated in HSE06 in a cell about twice as large, at one k-point. In gaps over 2 eV the levels moved by 0.3% of the gap on average, the relaxation energies by 1.5% of their mean and the barriers by 5% of theirs. In narrower gaps those were 1.3%, 7% and 27%, the last mostly in a few cases. Cross-sections typically moved under twofold, but at worst by over 10⁵ (in Ge). By the later, fuller set of those repeats, about one in nine distances between the minima, and one in seven Huang–Rhys factors, moved by 10% or more. Searching 26 crossings in all coordinates changed their barriers by about 20% of their mean, and lowered 5 by over 0.1 eV. In a small cell, VASP's HSE06 repeated 172 sums of the two relaxation energies to 0.3% of their mean in the wider gaps, and to 0.5% in the narrower. In one more it ended in another electronic state, and was 55% higher. A barrier that rests on an extended curve is rough. Searching 61 defects again, with three times the random moves, found a lower state at 7 of their 183 stable charges (4%).", "definitions": "Q is the mass-weighted distance along the straight line from the higher charge's minimum (x = 0) to the lower's (x = 1). A charge's relaxation energy is its energy at the other's structure above its own minimum. Its phonon energy is from the cell's curvature along Q about that minimum, and its Huang–Rhys factor counts the phonons in its relaxation. A barrier on the curves is the least classical energy at which the two states meet, with the carrier at its band's edge. Tunnelling or a crossing off the line can make a real activation energy far lower, and a repulsive centre's field adds to it. Marcus's is (released − λ)²/4λ, for the mean relaxation energy λ, where the two are within twofold. A capture is inverted if it releases more than the final charge's relaxation energy. Light's energies are vertical ones, between the level and that band's edge. They're given where they lie in the gap and both charges keep the carrier on the defect, and don't show that it glows. A width is at half height, for a Gaussian. It takes one vibration along the line for all those in the cell, and so is narrower than they would give wherever soft and stiff ones both take part. A cross-section is for direct capture by many phonons alone, into one final structure, and is the coefficient over √(3kT/m), with the density-of-states mass. It leaves out capture through excited or hydrogen-like states, other vibrations, Auger capture and light, so a real one can be far larger. The carrier is taken to be in its band, though many oxides trap holes by themselves. A host's atom between the sites, with an empty site beside it, has sometimes just swung aside by about 1 Å, with its bonds whole. A small v is a vacancy.", "notes_with_values_in_HSE06_unless_they_name_another_method": ["Some of these results are doubtful; see the notes after them."], "band_gap_eV": {"HSE06": 7.82, "DD-r²SCAN": 10.58, "HISS": 8.97, "r²SCAN": 6.61}, "level_above_valence_band_eV": {"HSE06": 3.8, "DD-r²SCAN": 5.57, "HISS": 4.47, "r²SCAN": 2.91}, "distance_between_the_minima_u½Å": {"HSE06": 7.56, "DD-r²SCAN": 8.46, "HISS": 8.18, "r²SCAN": 7.32}, "longest_move_of_an_atom_Å": {"HSE06": 0.4, "DD-r²SCAN": 0.44, "HISS": 0.43, "r²SCAN": 0.39}, "part_of_each_relaxation_energy_from_ions_beyond_the_cell_eV": 0.33, "states": [{"charge": 0, "net_spin_μB": 1, "structure_in_HSE06": "One As lies 0.47 Å from a 4-fold site of Si, with 4 O at 1.74 to 1.83 Å. One Sn lies on a 4-fold site of Si, with 4 O at 1.90 to 1.93 Å. Those two atoms are 3.25 Å apart.", "relaxation_energy_eV": {"HSE06": 1.92, "DD-r²SCAN": 2.24, "HISS": 2.16, "r²SCAN": 1.73}, "phonon_energy_meV": {"HSE06": 17, "DD-r²SCAN": 18, "HISS": 18, "r²SCAN": 17}, "Huang_Rhys_factor": {"HSE06": 95.0, "DD-r²SCAN": 110.0, "HISS": 100.0, "r²SCAN": 87.0}}, {"charge": -1, "net_spin_μB": 0, "structure_in_HSE06": "One O lies between the sites, with 1 Si at 1.59 Å and 1 As at 1.81 Å. One As lies 0.77 Å from a 4-fold site of Si, with 4 O at 1.79 to 2.20 Å. One Sn lies 0.60 Å from a 4-fold site of Si, with 5 O at 1.90 to 2.26 Å. A 2-fold site of O is empty, 1.01 Å from the O, 1.06 Å from the As and 3.61 Å from the Sn.", "relaxation_energy_eV": {"HSE06": 2.03, "DD-r²SCAN": 2.33, "HISS": 2.29, "r²SCAN": 1.92}, "phonon_energy_meV": {"HSE06": 18, "DD-r²SCAN": 19, "HISS": 19, "r²SCAN": 18}, "Huang_Rhys_factor": {"HSE06": 96.0, "DD-r²SCAN": 110.0, "HISS": 110.0, "r²SCAN": 89.0}}], "electron_capture": {"reaction": "As_Si–Sn_Si(0) + e⁻ → As_Si–Sn_Si(-1)", "centre": "neutral", "energy_released_eV": {"HSE06": 4.02, "DD-r²SCAN": 5.02, "HISS": 4.51, "r²SCAN": 3.7}, "barrier_on_the_curves_eV": {"HSE06": 0.92, "DD-r²SCAN": 1.59, "HISS": 0.99, "r²SCAN": 0.81}, "Marcus's_barrier_eV": {"HSE06": 0.53, "DD-r²SCAN": 0.81, "HISS": 0.59, "r²SCAN": 0.48}, "emitted_light_eV": {"HSE06": 1.99, "DD-r²SCAN": 2.68, "HISS": 2.22, "r²SCAN": 1.78}, "its_width_at_0_K_eV": {"HSE06": 0.59, "DD-r²SCAN": 0.61, "HISS": 0.61, "r²SCAN": 0.58}, "absorbed_light_that_frees_the_carrier_eV": {"HSE06": 5.94, "DD-r²SCAN": 7.26, "HISS": 6.67, "r²SCAN": 5.43}, "direct_multiphonon_cross_section_at_300_K_cm²": {"HSE06": 4.9e-21, "DD-r²SCAN": "under 1e-24", "HISS": 6.7e-22, "r²SCAN": 3.6e-20}, "in_HSE06": {"coupling_eV_per_u½Å": 0.012, "coupling_taken_at": "As_Si–Sn_Si(-1)", "Sommerfeld_factor_at_300_K": 1.0, "coefficient_at_300_K_cm³_per_s": 8.1e-14, "cross_section_cm²": {"150 K": 8.1e-22, "450 K": 2.5e-20}, "its_activation_energy_near_300_K_eV": 0.09}}, "hole_capture": {"reaction": "As_Si–Sn_Si(-1) + h⁺ → As_Si–Sn_Si(0)", "centre": "attractive", "energy_released_eV": {"HSE06": 3.8, "DD-r²SCAN": 5.57, "HISS": 4.47, "r²SCAN": 2.91}, "barrier_rests_on_an_extended_curve_in": "HSE06 and r²SCAN", "barrier_on_the_curves_eV": {"HSE06": 0.99, "DD-r²SCAN": "not found, as too few points count", "HISS": 1.64, "r²SCAN": "0.3 to 0.5, by where the extension begins"}, "Marcus's_barrier_eV": {"HSE06": 0.42, "DD-r²SCAN": 1.17, "HISS": 0.57, "r²SCAN": 0.16}, "emitted_light_eV": {"HSE06": 1.88, "DD-r²SCAN": 3.32, "HISS": 2.31, "r²SCAN": 1.18}, "its_width_at_0_K_eV": {"HSE06": 0.57, "DD-r²SCAN": 0.58, "HISS": 0.58, "r²SCAN": 0.55}, "absorbed_light_that_frees_the_carrier_eV": {"HSE06": 5.83, "DD-r²SCAN": 7.9, "HISS": 6.75, "r²SCAN": 4.82}, "doubts_on_the_cross_section": "An attractive centre often captures much faster through its hydrogen-like states.", "direct_multiphonon_cross_section_at_300_K_cm²": {"HSE06": 2.4e-19, "HISS": 8e-22}, "its_range_among_the_hybrids_in_decades": 2.5, "in_HSE06": {"coupling_eV_per_u½Å": 0.006, "coupling_taken_at": "As_Si–Sn_Si(0)", "Sommerfeld_factor_at_300_K": 63.0, "coefficient_at_300_K_cm³_per_s": 1.3e-12, "cross_section_cm²": {"150 K": 9.8e-20, "450 K": 6.8e-19}, "its_activation_energy_near_300_K_eV": 0.05}}, "agreement_between_methods": {"the_level_lies": {"in the gap's lower half": "HSE06, HISS and r²SCAN", "in the gap's upper half": "DD-r²SCAN"}, "the_lower_barrier_on_the_curves_is": {"the electron's": "HSE06 and HISS"}, "the_electron's_capture_is": {"inverted": "HSE06, DD-r²SCAN, HISS and r²SCAN"}, "the_hole's_capture_is": {"inverted": "HSE06, DD-r²SCAN, HISS and r²SCAN"}, "range_of_λ_among_the_hybrids_as_percent_of_its_mean": 14}, "atoms_in_HSE06": {"orbital_that_takes_the_carrier": "By Löwdin's projections at x = 0.5 and one k-point, which can make like atoms differ, it has 43% on As1 (mostly s), 22% on O4 (mostly p) and 16% on O3 (mostly p), and 0% on the half of the atoms that is furthest from the defect.", "bonds_and_near_distances_that_change_most_Å_from_0_to_-1": ["O4–Sn1 2.956 → 2.255", "O3–O4 3.56 → 3.98", "O4–As1 1.830 → 2.196", "O7–Sn1 1.916 → 1.997", "O2–As1 1.742 → 1.816", "O1–As1 1.736 → 1.786", "Si1–O5 1.597 → 1.565"], "columns": "atom | place at x = 0, in Å from the defect's middle | move to x = 1, in Å | moments at x = 0 and 1, in μB | Bader charges likewise", "nearest_atoms": ["As1 | -0.41 1.28 0.91 | -0.05 0.29 -0.06 | 0.42 0.00 | 2.41 1.93", "Sn1 | 0.41 -1.28 -0.91 | 0.08 0.26 0.30 | 0.00 0.00 | 2.62 2.65", "O1 | -0.69 0.24 -0.45 | -0.05 0.22 -0.07 | 0.03 0.00 | -1.24 -1.23", "O2 | -1.36 0.46 2.12 | 0.01 0.08 -0.06 | 0.05 0.00 | -1.45 -1.50", "O3 | -1.61 2.50 0.37 | -0.32 0.00 -0.04 | 0.18 0.00 | -1.43 -1.51", "O4 | 1.22 0.55 1.27 | 0.08 -0.27 -0.22 | 0.21 0.00 | -1.43 -1.55", "O5 | 1.52 -2.06 0.43 | -0.19 -0.20 0.13 | 0.00 0.00 | -1.48 -1.52", "O6 | 1.58 -0.81 -2.35 | 0.14 0.04 0.27 | 0.00 0.00 | -1.49 -1.51", "O7 | -0.71 -2.65 -1.64 | 0.11 0.28 0.04 | 0.00 0.00 | -1.49 -1.54", "Si1 | 2.03 -3.51 0.87 | -0.07 -0.14 0.06 | 0.00 0.00 | 3.34 3.34"]}, "curves_in_HSE06": {"columns": "x | Q in u½Å | the cell's energy in eV above its own minimum, of As_Si–Sn_Si(0) | of As_Si–Sn_Si(-1). Brackets mark a point that the curve leaves out, as one charge's electrons are changing their state there or before it, and a dash one that wasn't obtained.", "points": ["-1.15 | -8.69 | 2.437 | (5.721)", "-0.80 | -6.08 | 1.361 | (4.603)", "-0.53 | -4.00 | 0.603 | 3.616", "-0.28 | -2.09 | 0.162 | 2.673", "0.00 | 0.00 | 0.000 | 1.701", "0.25 | 1.89 | 0.118 | 0.982", "0.50 | 3.78 | 0.442 | 0.454", "0.75 | 5.67 | 0.934 | 0.122", "1.00 | 7.56 | 1.583 | 0.000", "1.27 | 9.63 | 2.520 | 0.197", "1.46 | 11.06 | (3.355) | 0.658", "1.64 | 12.37 | (4.310) | 1.468", "1.79 | 13.54 | – | 2.677"]}, "repeats": {"HSE06_in_72_sites_at_one_k_point": {"note": "An atom ended 0.6 Å from its start.", "level_above_valence_band_eV": 3.71, "distance_u½Å": 8.18, "relaxation_energies_eV": [2.0, 2.09], "barriers_eV": {"electron": 1.03, "hole": 0.94}, "sum_of_that_cell's_own_two_relaxation_energies_at_those_structures_eV": {"HSE06 in our DFT code": 3.263, "HSE06 in VASP 6.6.1, at 600 eV": 3.269, "the RPA on HSE06's orbitals, in our DFT code, for which one k-point is rough, above all in a narrow gap": 3.38}}, "HSE06_in_288_sites_at_one_k_point": {"note": "An atom ended 0.3 Å from its start.", "level_above_valence_band_eV": 3.77, "distance_u½Å": 7.88, "relaxation_energies_eV": [1.9, 2.06], "barriers_eV": {"electron": 0.96, "hole": 1.16}, "cross_sections_at_300_K_cm²": {"electron": 4.4e-24, "hole": 6.8e-20}}}, "host_crystal": {"primitive_cell_Å": ["4.9192 0.0000 0.0000", "-2.4596 4.2602 0.0000", "0.0000 0.0000 5.4160"], "supercell_matrix": [[-2, 1, 0], [-2, -3, 0], [2, 1, 2]], "nearest_image_Å": 13, "means_over_directions_in_r²SCAN": {"optical_permittivity": 2.4, "static_permittivity": 4.5, "mean_longitudinal_optical_phonon_meV": 124}, "masses_of_one_band_and_valley_in_HSE06": {"electron": {"density_of_states": 0.49, "harmonic_mean": 0.49}, "hole": {"density_of_states": 4.2, "harmonic_mean": 3.0}}}, "notes_on_the_results": {"notes_with_values_in_HSE06_unless_they_name_another_method": ["As_Si–Sn_Si(0) is never the lowest charge (a negative U), by at least 0.30 eV: +1 and -1 are equal at 4.09 eV from the valence band's edge.", "In r²SCAN the range of the hole's barrier includes an extension from a point at which two orbitals seem to mix, which tends to be too high.", "A level that involves a strongly relaxed state can depend on the cell. "]}, "run_times": ["HSE06 relaxation and search for lower electronic states in our DFT code, 3 runs (144 atoms): 21 to 34 s each on one H100.", "HSE06 in our DFT code: both charges' relaxations, the points of both curves, and the searches for lower electronic states, 3 runs (72 to 288 atoms): 77 to 357 s each on one H100.", "HSE06 relaxation of the perfect supercell, and band edges in the primitive cell, in our DFT code, 3 runs (72 to 288 atoms): 14 to 18 s each on one H200.", "HSE06 electron–phonon couplings with the band edges in our DFT code, 2 runs (144 to 288 atoms): 104 to 356 s each on one H100.", "DD-r²SCAN in our DFT code: both charges' relaxations, the points of both curves, and the searches for lower electronic states (144 atoms): 192 s on one H100.", "DD-r²SCAN relaxation of the perfect supercell, and band edges in the primitive cell, in our DFT code (144 atoms): 14 s on one H200.", "HISS in our DFT code: both charges' relaxations, the points of both curves, and the searches for lower electronic states (144 atoms): 279 s on one H100.", "HISS relaxation of the perfect supercell, and band edges in the primitive cell, in our DFT code (144 atoms): 24 s on one H200.", "r²SCAN in our DFT code: both charges' relaxations, the points of both curves, and the searches for lower electronic states (144 atoms): 559 s on 32 vCPUs (AMD EPYC 9755).", "r²SCAN relaxation of the perfect supercell, and band edges in the primitive cell, in our DFT code (144 atoms): 10 s on 32 vCPUs (AMD EPYC).", "two points in the RPA on HSE06's orbitals in our DFT code, in the small cell, 2 runs (72 atoms): 124 to 199 s each on one H100."]}